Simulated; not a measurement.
{"material": "amorphous Si₉₂H₈ at 2.391 g/cm³", "family": "covalent amorphous films", "design": {"base": "Si", "second": "H", "second_percent": 8, "third": null, "third_percent": 0, "fourth": null, "fourth_percent": 0, "packing": 104}, "nominal_atomic_percent": {"H": 8.0, "Si": 92.0}, "method": "One cell of this glass, which learned potentials quenched from the melt and DFT then relaxed. One cell's values scatter about the glass's. Springs hindered gas molecules from forming while it was hot, and where there is Si they also hinder any O from bonding to C or H. The density is an input. So fast a quench leaves far more dangling bonds than a real film has, and the composition may really crystallise or unmix. VASP then calculated the cells in r²SCAN+rVV10 at one k-point, without spin. A cell counts as relaxed if no force is over 0.15 eV/Å. A learned potential proposes how the ions follow a strain or a field, and directions in which it slides are pinned. That can leave one cell's modulus a fifth too high. The moduli are Voigt's averages, an upper bound. Neighbours are counted within 0.4 Å of the sum of their covalent radii but not across four-membered rings, and their means are over the atoms other than hydrogen. The mean bond length averages each kind of bond's median, and leaves out bonds to hydrogen. The formation energy is from the elements' crystals and molecules, whose runs had their own cutoff and k-meshes, with no correction. The electrons' responses are plain r²SCAN's. The spectrum is of independent electrons on a finer mesh, with the empty bands raised by HSE06's shift. The index is at 633 nm, from ε∞ in a finite field, with that spectrum's dispersion. A defect's absorption can pull a cell's index below √ε∞.", "check_against_measurements": {"summary": "Against measurements on deposited films, at their measured densities, this method's mean error, and its root-mean-square error in a change, were: Young's modulus 15% high and 31% (9 cases, and 4 with no value); index 31% high and 76% (10 cases, and 7 with no value); dielectric constant κ 4% low and 23% (13 cases, and 1 with no value). Over amorphous materials of all sorts, they were 1% high and 2% for 50 bond lengths, and 1% high and 13% for 53 coordination numbers. The index did no better than predicting no change. No formation energy or thermal conductivity was compared.", "properties": {"Young's modulus": {"bar": "missed, with an error in a change of 31%, against a bar of 22% and 143% for predicting no change", "least_change_taken_as_resolved": "37%"}, "dielectric constant κ": {"bar": "missed, with an error in a change of 23%, against a bar of 15% and 40% for predicting no change", "least_change_taken_as_resolved": "27%"}, "mean bond length": {"bar": "missed, with an error in a change of 2.7% among films, against a bar of 2% and 22% for predicting no change", "least_change_taken_as_resolved": "4%"}, "mean coordination number": {"bar": "missed, with an error in a change of 13% (15% among films), against a bar of 10% and 69% for predicting no change", "least_change_taken_as_resolved": "17%"}}, "failed": {"refractive index": "an error in a change of 76%, against a bar of 3.5% and 18% for predicting no change"}}, "doubts": ["Its gap in r²SCAN is under 0.25 eV on the spectrum's finer mesh, and defect levels often inflate such a cell's ε∞, which here is 16.3."], "atoms_in_the_cell": {"H": 8, "Si": 95}, "density_g_per_cm3": 2.391, "youngs_modulus_gpa": 109.602, "mean_coordination": 4.0, "mean_bond_length_angstrom": 2.331, "formation_energy_ev_per_atom": 0.281, "pressure_gpa": 4.505, "static_dielectric_constant": 17.886, "refractive_index": 4.286, "bulk_modulus_gpa": 79.821, "shear_modulus_gpa": 43.112, "electronic_dielectric_constant": 16.301, "hse06_gap_between_levels_at_gamma_ev": 0.575, "failures": [], "structure_from_the_learned_potential": {"cubic_cell_side_angstrom": 12.295, "positions_angstrom": {"H": [[11.592, 3.281, 9.295], [9.196, 8.996, 1.113], [4.514, 9.695, 0.558], [2.072, 10.593, 10.967], [1.463, 4.75, 5.158], [10.067, 5.986, 7.646], [10.443, 9.385, 2.505], [9.412, 7.817, 9.127]], "Si": [[11.631, 1.344, 7.041], [9.85, 11.746, 0.642], [3.022, 7.219, 6.21], [3.019, 11.88, 1.491], [10.075, 6.45, 1.221], [9.458, 6.409, 9.646], [4.332, 3.679, 6.38], [9.734, 10.867, 2.836], [7.489, 7.502, 3.349], [8.647, 7.933, 5.499], [7.147, 7.299, 7.292], [1.506, 1.159, 10.395], [8.116, 1.655, 8.877], [2.8, 7.479, 9.896], [9.824, 11.487, 5.04], [9.787, 10.85, 9.465], [12.184, 9.521, 7.042], [1.157, 2.734, 7.549], [7.503, 1.725, 11.101], [4.486, 6.561, 1.222], [3.724, 3.327, 2.522], [7.628, 4.745, 0.513], [10.238, 0.758, 8.857], [2.227, 6.914, 4.009], [4.161, 2.82, 0.25], [9.979, 4.619, 5.113], [8.481, 10.683, 11.405], [6.388, 10.617, 4.635], [0.497, 9.145, 0.267], [5.293, 7.199, 5.874], [1.48, 11.213, 9.738], [11.206, 5.803, 6.68], [7.514, 2.327, 3.264], [10.556, 4.818, 2.838], [3.236, 10.703, 8.265], [3.71, 8.214, 2.664], [9.192, 1.661, 0.386], [6.334, 0.669, 2.214], [2.227, 9.382, 6.646], [11.664, 2.042, 10.118], [1.793, 11.041, 5.116], [8.188, 10.166, 5.982], [4.027, 6.027, 11.257], [3.11, 0.051, 3.795], [2.157, 3.501, 5.612], [2.546, 5.981, 8.121], [1.257, 4.631, 0.752], [3.983, 4.177, 8.613], [7.307, 8.591, 11.463], [7.774, 8.916, 1.529], [7.81, 10.475, 8.238], [5.318, 1.609, 6.185], [2.179, 2.113, 3.803], [0.087, 7.853, 3.863], [12.072, 11.417, 0.181], [11.501, 5.192, 12.175], [5.741, 4.991, 9.859], [5.791, 3.887, 3.449], [2.765, 5.406, 2.302], [6.441, 5.723, 2.203], [11.915, 9.813, 9.297], [0.311, 2.607, 1.342], [0.554, 8.029, 10.474], [2.321, 9.701, 1.616], [0.843, 9.999, 3.367], [0.485, 4.943, 8.181], [11.992, 11.615, 5.996], [7.408, 10.938, 2.564], [11.728, 5.984, 10.039], [7.524, 2.126, 6.701], [5.541, 8.582, 4.051], [6.471, 12.251, 8.957], [11.044, 7.905, 5.773], [7.913, 4.364, 6.347], [5.293, 0.305, 4.301], [10.786, 2.438, 5.129], [2.658, 4.049, 11.236], [8.805, 1.29, 4.96], [11.397, 8.175, 1.836], [10.961, 2.926, 12.073], [4.835, 0.59, 0.444], [12.204, 1.685, 3.39], [5.878, 5.025, 5.418], [6.152, 3.51, 11.569], [6.651, 8.669, 9.078], [6.362, 11.825, 11.24], [8.521, 6.599, 11.776], [2.988, 2.083, 8.908], [4.384, 9.152, 9.512], [8.968, 3.415, 1.881], [5.26, 9.706, 11.568], [11.917, 11.795, 2.536], [7.675, 5.375, 8.463], [4.402, 0.415, 7.952], [1.384, 0.787, 0.374]]}}, "structure_relaxed_by_dft": {"cubic_cell_side_angstrom": 12.295, "positions_angstrom": {"H": [[11.453, 3.284, 9.201], [9.088, 8.852, 0.832], [4.664, 9.716, 0.724], [2.032, 10.615, 10.956], [1.378, 4.684, 5.117], [10.08, 5.874, 7.666], [10.675, 9.02, 2.295], [9.451, 7.866, 9.08]], "Si": [[11.645, 1.349, 7.028], [9.878, 11.791, 0.688], [3.034, 7.239, 6.241], [3.024, 11.867, 1.413], [10.113, 6.336, 1.183], [9.477, 6.462, 9.636], [4.305, 3.719, 6.339], [9.543, 11.005, 2.963], [7.533, 7.459, 3.449], [8.641, 7.906, 5.584], [7.111, 7.306, 7.344], [1.479, 1.206, 10.346], [8.124, 1.725, 8.89], [2.821, 7.506, 9.873], [9.773, 11.573, 5.149], [9.772, 10.854, 9.503], [12.155, 9.498, 7.039], [1.192, 2.706, 7.542], [7.516, 1.815, 11.096], [4.458, 6.592, 1.213], [3.683, 3.306, 2.509], [7.647, 4.749, 0.505], [10.212, 0.739, 8.814], [2.296, 6.92, 4.054], [4.083, 2.877, 0.216], [9.976, 4.619, 5.104], [8.471, 10.663, 11.482], [6.458, 10.68, 4.562], [0.568, 9.071, 0.229], [5.293, 7.269, 5.886], [1.447, 11.242, 9.713], [11.228, 5.74, 6.699], [7.487, 2.372, 3.301], [10.62, 4.76, 2.852], [3.218, 10.725, 8.259], [3.732, 8.254, 2.698], [9.194, 1.686, 0.415], [6.214, 0.793, 2.233], [2.204, 9.385, 6.649], [11.628, 2.056, 10.042], [1.757, 11.026, 5.082], [8.179, 10.166, 5.998], [3.989, 6.03, 11.259], [3.072, 0.006, 3.737], [2.126, 3.469, 5.575], [2.585, 5.978, 8.128], [1.228, 4.628, 0.807], [4.017, 4.166, 8.583], [7.34, 8.566, 11.317], [8.511, 9.108, 2.16], [7.785, 10.521, 8.252], [5.276, 1.632, 6.16], [2.13, 2.059, 3.767], [0.132, 7.751, 3.884], [12.069, 11.331, 0.159], [11.5, 5.134, 12.119], [5.728, 5.013, 9.875], [5.761, 3.929, 3.427], [2.751, 5.407, 2.338], [6.434, 5.761, 2.154], [11.899, 9.815, 9.291], [0.296, 2.55, 1.311], [0.568, 8.008, 10.431], [2.325, 9.697, 1.614], [0.799, 9.911, 3.365], [0.54, 4.909, 8.197], [11.986, 11.602, 6.012], [7.281, 11.06, 2.389], [11.739, 5.961, 10.009], [7.462, 2.201, 6.733], [5.592, 8.636, 4.052], [6.464, 0.018, 8.986], [11.055, 7.84, 5.786], [7.892, 4.432, 6.354], [5.238, 0.306, 4.301], [10.774, 2.428, 5.113], [2.551, 4.099, 11.227], [8.747, 1.342, 5.032], [11.57, 7.935, 1.777], [10.969, 2.891, 12.013], [4.817, 0.666, 0.406], [12.126, 1.608, 3.338], [5.857, 5.08, 5.396], [6.103, 3.54, 11.611], [6.596, 8.718, 9.081], [6.362, 11.826, 11.251], [8.544, 6.615, 11.779], [3.034, 2.095, 8.918], [4.362, 9.24, 9.61], [8.954, 3.424, 1.927], [5.339, 9.693, 11.695], [11.811, 11.664, 2.512], [7.679, 5.385, 8.512], [4.397, 0.425, 7.931], [1.355, 0.748, 0.314]]}}, "run_times": ["melt and quenches on learned NEPs in LAMMPS, and an anneal on PET-MAD-S 1.6, 6 runs (103 to 110 atoms): 2,715 to 2,882 s each on 4 vCPUs (Intel Xeon).", "r²SCAN+rVV10 relaxation in VASP, 6 runs (103 to 110 atoms): 167 to 583 s each on 16 vCPUs (AMD EPYC, Intel Xeon).", "r²SCAN response to a field in VASP, 4 runs (103 to 110 atoms): 1,046 to 2,954 s each on 16 vCPUs (AMD EPYC, Intel Xeon).", "r²SCAN+rVV10 force constants in VASP, 4 runs (103 to 110 atoms): 276 to 461 s each on 16 vCPUs (Intel Xeon).", "r²SCAN+rVV10 elastic constants in VASP, 6 runs (103 to 110 atoms): 373 to 828 s each on 16 vCPUs (AMD EPYC, Intel Xeon).", "HSE06 levels in VASP, 4 runs (103 to 110 atoms): 56 to 117 s each on 16 vCPUs (AMD EPYC, Intel Xeon).", "r²SCAN optical spectrum in VASP, 4 runs (103 to 110 atoms): 277 to 757 s each on 16 vCPUs (AMD EPYC)."]}